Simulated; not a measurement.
{"series": "Capture at the levels of Ca_Ga–In_Ga in β-Ga₂O₃", "what_changes": "the charge", "about": "These values are gathered from the members' own records, and the series may have further members that aren't given here. A pair of members is compared in the methods that have both. The methods disagree on it if two put it in opposite orders, each by more than any stated margin, and it's otherwise too close to tell if one is within that margin. Signs are counted likewise. A percentage is null where the mean size is within the margin. Agreement between methods doesn't show that they're right.", "quantities": [{"quantity": "the level above the valence band, in eV", "methods_and_checks": ["DFT, in supercells of 120 to 224 sites, with the screened hybrid HSE06, r²SCAN with 1/ε∞ of exact exchange (DD-r²SCAN), the middle-range hybrid HISS and plain r²SCAN. Each has its own band edges and its own curves, along the line between the two charges' minima. A small v is a vacancy. HSE06's levels passed their lab check, missing 55 measured ones, mostly in Si, Ge and GaN, by 0.13 eV on average (10% of the gap), while HISS's and r²SCAN's failed it. HSE06's differences within a host missed by 0.14 eV, nearly their own mean size, its only three in oxides were about 0.4 eV too shallow, and no gate oxide or silicon nitride was checked."], "members": [{"member": "(+1/0)", "note": "It lies on site 2 of Ga's 2 kinds (6 O at a mean 2.00 Å in the crystal) and site 2 of Ga's 2 kinds (6 O at a mean 2.00 Å in the crystal). Its own record has further notes.", "HSE06": 0.47, "DD-r²SCAN": 1.26, "HISS": 1.09}, {"member": "(0/-1)", "note": "It lies on site 2 of Ga's 2 kinds (6 O at a mean 2.00 Å in the crystal) and site 2 of Ga's 2 kinds (6 O at a mean 2.00 Å in the crystal).", "HSE06": 0.78, "DD-r²SCAN": 1.57, "HISS": 1.4, "r²SCAN": 0.18}], "agreement": {"margin": 0.03, "all methods": {"on_each_member's_sign": {"agree": 2, "disagree": 0}, "on_each_pair's_order": {"disagree": 0}}, "DD-r²SCAN against HSE06": {"on_each_member's_sign": {"agree": 2, "disagree": 0}, "on_each_pair's_order": {"disagree": 0}, "mean_difference": 0.79, "mean_absolute_difference_as_percent_of_the_mean_size": 126.4, "mean_absolute_difference_in_changes_between_members_as_percent_of_their_mean_size": 0.0}, "HISS against HSE06": {"on_each_member's_sign": {"agree": 2, "disagree": 0}, "on_each_pair's_order": {"disagree": 0}, "mean_difference": 0.62, "mean_absolute_difference_as_percent_of_the_mean_size": 99.2, "mean_absolute_difference_in_changes_between_members_as_percent_of_their_mean_size": 0.0}}}, {"quantity": "the mean of the two charges' relaxation energies, in eV", "methods_and_checks": ["DFT, in supercells of 120 to 224 sites, with the screened hybrid HSE06, r²SCAN with 1/ε∞ of exact exchange (DD-r²SCAN), the middle-range hybrid HISS and plain r²SCAN. Each has its own band edges and its own curves, along the line between the two charges' minima. A small v is a vacancy. These missed their lab check: 20 in HSE06, mostly in GaN, were too large by 0.17 eV on average (53% of their mean), as an offset and not a factor, though changes within a host were good to 28%."], "members": [{"member": "(+1/0)", "note": "It lies on site 2 of Ga's 2 kinds (6 O at a mean 2.00 Å in the crystal) and site 2 of Ga's 2 kinds (6 O at a mean 2.00 Å in the crystal). Its own record has further notes. HSE06's rests on an extended curve.", "HSE06": 1.1, "DD-r²SCAN": 1.35, "HISS": 1.44}, {"member": "(0/-1)", "note": "It lies on site 2 of Ga's 2 kinds (6 O at a mean 2.00 Å in the crystal) and site 2 of Ga's 2 kinds (6 O at a mean 2.00 Å in the crystal). HSE06's and r²SCAN's rest on an extended curve.", "HSE06": 1.11, "DD-r²SCAN": 1.33, "HISS": 1.41, "r²SCAN": 0.38}], "agreement": {"margin": 0.03, "all methods": {"on_each_member's_sign": {"agree": 2, "disagree": 0}, "on_each_pair's_order": {"agree": 0, "disagree": 0}}, "DD-r²SCAN against HSE06": {"on_each_member's_sign": {"agree": 2, "disagree": 0}, "on_each_pair's_order": {"agree": 0, "disagree": 0}, "mean_difference": 0.235, "mean_absolute_difference_as_percent_of_the_mean_size": 21.3, "mean_absolute_difference_in_changes_between_members_as_percent_of_their_mean_size": null}, "HISS against HSE06": {"on_each_member's_sign": {"agree": 2, "disagree": 0}, "on_each_pair's_order": {"agree": 0, "disagree": 0}, "mean_difference": 0.32, "mean_absolute_difference_as_percent_of_the_mean_size": 29.0, "mean_absolute_difference_in_changes_between_members_as_percent_of_their_mean_size": null}}}, {"quantity": "the classical barrier to capturing an electron, in eV, where the level is in the gap and the curves give one under 2.5", "methods_and_checks": ["DFT, in supercells of 120 to 224 sites, with the screened hybrid HSE06, r²SCAN with 1/ε∞ of exact exchange (DD-r²SCAN), the middle-range hybrid HISS and plain r²SCAN. Each has its own band edges and its own curves, along the line between the two charges' minima. A small v is a vacancy. These missed their lab check: half of 16 in HSE06 were 0.12 to 2.3 eV where the measured activation energy is under 0.09, so a high one doesn't show that the real capture is slow."], "members": [{"member": "(+1/0)", "note": "It lies on site 2 of Ga's 2 kinds (6 O at a mean 2.00 Å in the crystal) and site 2 of Ga's 2 kinds (6 O at a mean 2.00 Å in the crystal). Its own record has further notes. HSE06's, DD-r²SCAN's and HISS's rest on an extended curve."}, {"member": "(0/-1)", "note": "It lies on site 2 of Ga's 2 kinds (6 O at a mean 2.00 Å in the crystal) and site 2 of Ga's 2 kinds (6 O at a mean 2.00 Å in the crystal)."}]}, {"quantity": "the classical barrier to capturing a hole, in eV, where the level is in the gap and the curves give one under 2.5", "methods_and_checks": ["DFT, in supercells of 120 to 224 sites, with the screened hybrid HSE06, r²SCAN with 1/ε∞ of exact exchange (DD-r²SCAN), the middle-range hybrid HISS and plain r²SCAN. Each has its own band edges and its own curves, along the line between the two charges' minima. A small v is a vacancy. These missed their lab check: half of 16 in HSE06 were 0.12 to 2.3 eV where the measured activation energy is under 0.09, so a high one doesn't show that the real capture is slow."], "members": [{"member": "(+1/0)", "note": "It lies on site 2 of Ga's 2 kinds (6 O at a mean 2.00 Å in the crystal) and site 2 of Ga's 2 kinds (6 O at a mean 2.00 Å in the crystal). Its own record has further notes. HSE06's rests on an extended curve.", "HSE06": 0.08, "DD-r²SCAN": 0.0, "HISS": 0.02}, {"member": "(0/-1)", "note": "It lies on site 2 of Ga's 2 kinds (6 O at a mean 2.00 Å in the crystal) and site 2 of Ga's 2 kinds (6 O at a mean 2.00 Å in the crystal). HSE06's, DD-r²SCAN's, HISS's and r²SCAN's rest on an extended curve.", "HSE06": 0.01, "DD-r²SCAN": 0.02, "HISS": 0.0, "r²SCAN": 0.02}], "agreement": {"margin": 0.03, "all methods": {"on_each_member's_sign": {"agree": 0, "disagree": 0, "too_close_to_tell": 2}, "on_each_pair's_order": {"agree": 0, "disagree": 0}}, "DD-r²SCAN against HSE06": {"on_each_member's_sign": {"agree": 0, "disagree": 0, "too_close_to_tell": 2}, "on_each_pair's_order": {"agree": 0, "disagree": 0}, "mean_difference": -0.035, "mean_absolute_difference_as_percent_of_the_mean_size": 100.0, "mean_absolute_difference_in_changes_between_members_as_percent_of_their_mean_size": 128.6}, "HISS against HSE06": {"on_each_member's_sign": {"agree": 0, "disagree": 0, "too_close_to_tell": 2}, "on_each_pair's_order": {"agree": 0, "disagree": 0}, "mean_difference": -0.035, "mean_absolute_difference_as_percent_of_the_mean_size": 77.8, "mean_absolute_difference_in_changes_between_members_as_percent_of_their_mean_size": 71.4}}}]}